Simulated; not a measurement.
{"formula": "LaBiCu2O2S2", "space_group": "P4mm", "property": "piezoelectric response", "method": {"name": "r²SCAN, from the Berry phases and stresses of strained cells, the Born charges and the vibrations at Γ, at 0 K", "program": "dft", "known_error": "In our tests of r²SCAN on three crystals like wurtzite, d₃₃ was 2 to 20% from the measured one, and a soft crystal's coefficients, or those whose electrons' and atoms' parts largely cancel, can be much further off."}, "notes": ["The coefficients are the independent ones of one domain, in Voigt's notation, with x along a and y in the plane of a and b. e is for a held strain, and d for a free crystal. Both change sign in the inverted crystal.", "The remaining notes are on the crystal's structure and ground state.", "r²SCAN binds monovalent Cu in oxides too weakly against divalent Cu and the metal, by about 0.1 eV for each Cu atom in our test against measurement. So it makes Cu₂O unstable against CuO and Cu, though the real one is stable.", "The ground state's two gaps alone don't show whether spin–orbit coupling has inverted the bands.", "r²SCAN puts Cu's and Ag's filled d levels too high, so such a compound's gap is typically 0.6 to 1.1 eV too narrow, and can close.", "With spin–orbit coupling a gap in r²SCAN is usually too narrow, unless the bands are inverted, so it needn't be nearer the real one than the gap without."], "caution": "Some of these results are doubtful; see the notes after them.", "values": {"largest_longitudinal_e_C_per_m2": 1.72, "largest_longitudinal_d_pC_per_N": 28.3, "largest_shear_d_pC_per_N": 70.5, "size_of_hydrostatic_d_pC_per_N": 5.9, "largest_longitudinal_g_mV_m_per_N": 74.5, "largest_thickness_coupling_k2_percent": 7.0, "largest_shear_thickness_coupling_k2_percent": 25.0, "largest_clamped_film_e31f_C_per_m2": 2.01, "largest_harvesting_figure_GPa": 11.5, "e_C_per_m2": {"e15": -1.86, "e31": -0.41, "e33": -0.61}, "d_pC_per_N": {"d15": -70.5, "d31": -0.4, "d33": -5.1}, "elastic_constants_GPa": {"C11": 172, "C12": 56.5, "C13": 61.1, "C33": 111, "C44": 26.4, "C66": 44.7}}, "structure": {"cell": {"a": 3.924, "c": 8.579}, "sites": [["La", "1a", 0, 0, 0], ["Bi", "1b", 0.5, 0.5, 0.2965], ["Cu", "2c", 0.5, 0, 0.6567], ["O", "2c", 0.5, 0, 0.1614], ["S", "1a", 0, 0, 0.5071], ["S", "1b", 0.5, 0.5, 0.8286]], "relaxed_in": "r²SCAN", "starting_structure": "a calculated one from the Open Quantum Materials Database"}, "ground_state": {"method": "r²SCAN", "program": "dft", "energy_above_hull_meV_per_atom": 2, "magnetic_order": "none"}, "notes_on_the_results": {"notes": ["The longitudinal e is largest in size along any direction 51° from c, at −1.72 C/m². Of that, +0.09 comes from the electrons with the atoms held, and −1.81 from the atoms' shifts.", "A plate's most nearly longitudinal thickness vibration has a coupling k² of up to 7.0%, with the plate's normal along (x, y, z) = (0.47, 0.47, 0.75). Along it, the static permittivity with the cell held is 32.0, and the stiffness against stretching is 122 GPa. A shear thickness vibration's k² is up to 25.0%, with the normal along any direction normal to c. Its motion is along (x, y, z) = (0.00, 0.00, 1.00) if the normal lies along x, with an e of 1.86 C/m² in size and a stiffness at zero field of 26.4 GPa. The static permittivity along that normal is 44.5.", "In a film that its substrate holds in the plane, the transverse coefficient e₃₁,f, which is the charge on its faces for a stretch in the plane, is up to 2.01 C/m² in size, with the film's normal along any direction 55° from c. With that normal, e₃₁,f is +2.01 C/m² for a stretch along (x, y, z) = (−0.58, 0.00, 0.82) if the normal lies between x and z, against +0.70 for one across that. Of the +2.01, −0.17 comes from the electrons with the atoms held, and +2.18 from the atoms' shifts. The harvesting figure e₃₁,f²/ε is up to 11.5 GPa, with the normal along any direction 49° from c, where e₃₁,f is 1.97 C/m² in size and the film's relative permittivity is 38.1.", "In size, the largest longitudinal d is 28.3 pC/N, along any direction 53° from c. The largest voltage coefficient g of a plate with electrodes on its faces, which is d over the free crystal's permittivity, both along its normal, is 74.5 mV m/N, along any direction 43° from c. The largest shear coefficient of any cut is 70.5 pC/N in size, with the field along any direction normal to c, and the shear in a plane that contains the field. The hydrostatic coefficient, which is the polarisation that an equal pressure on all sides gives, is 5.9 pC/N in size. For a field along the polar axis, in whichever sense gives the larger result, the least of the three principal strain coefficients is 0.4 pC/N. That is no further from zero than its error of 0.8 pC/N, so its sign isn't settled.", "Spin–orbit coupling may invert the bands, and these values, which leave it out, could then be far off."]}, "run_times": {"this_property": ["r²SCAN DFPT Γ-point phonons, permittivity and Born charges with their ground state (8 atoms, 294 k-points, further k-points of its own for the field's response): 53 s on 16 vCPUs (AMD EPYC).", "r²SCAN single point with Berry-phase polarisation, 3 runs (8 atoms, 864 k-points): 35 to 50 s each on 4 vCPUs (AMD EPYC), summing to 2.2 min.", "r²SCAN single point with Berry-phase polarisation, 2 runs (8 atoms, 864 k-points): 17 to 23 s each on 16 vCPUs (AMD EPYC).", "Together these used 34 vCPU-minutes."]}}